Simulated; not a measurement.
{"formula": "C16H16Cl4N2O6U", "space_group": "P-1", "property": "orbital make-up of the electronic states", "method": {"name": "r²SCAN+rVV10, with Löwdin's projections of the states", "program": "our DFT code", "known_error": "In our tests on 61 crystals, our DFT code and VASP agreed within 0.05 eV on a centre and 1 point on a share nine times in ten, but another choice of orbitals often changes a share by 10 to 60% of itself, and typically moves a centre by 0.1 eV, or by 0.3 for an early metal's d and 0.7 for a metal's p."}, "notes": ["Our DFT code projects the states on free atoms' orbitals, made orthogonal by Löwdin's method, and our own script averages over energy, so counts and shares are approximate.", "A shell's centre is the mean energy of the middle 80% of its filled states, over all its element's atoms, and its marks are the means around their 10% and 90% points. Its count includes its share of the bonds, so a formally empty shell has one too.", "Energies are from the valence-band top, and states are counted down to −12 eV. A shell may have gaps between its marks, so its centre is a mean and needn't be a level. Weight in a distant band can pull a mark far out, and the centre too.", "In reality the 5f states of U are much changed by spin–orbit coupling and by correlation, which are left out, so their figures are only a rough guide.", "The shares of the highest filled and the lowest empty state are means over any states that are degenerate with them. Those within 0.3 eV can differ, since a flatter band nearby can outweigh that state.", "The rest of the states lies in shells that aren't named, such as most elements' outer s, or in no orbital, as between the atoms. Most metals' empty p shells aren't projected on, so their neighbours' counts and shares take in part of that weight.", "The d shell of U is wide enough to take in part of the neighbours' states, so its weight in the filled states can be too high.", "The remaining notes are on the crystal's structure and ground state.", "In a crystal of molecules, the gap in r²SCAN+rVV10 was typically 35 to 45% narrower than by G₀W₀ in our tests.", "With spin–orbit coupling a gap in r²SCAN+rVV10 is usually too narrow, so it needn't be nearer the real one than the gap without."], "caution": "Some of these results are doubtful; see the notes after them.", "structure": {"cell": {"a": 7.877, "b": 8.317, "c": 9.25, "alpha": 67.62, "beta": 71.18, "gamma": 77.89}, "sites": [["N", "2i", 0.3811, 0.7844, 0.34], ["H", "2i", 0.0731, 0.5462, 0.8694], ["H", "2i", 0.1265, 0.3777, 0.4285], ["H", "2i", 0.1785, 0.8556, 0.5187], ["H", "2i", 0.1972, 0.3825, 0.6625], ["H", "2i", 0.2981, 0.8279, 0.2643], ["H", "2i", 0.3735, 0.767, 0.7074], ["H", "2i", 0.4106, 0.2854, 0.8362], ["H", "2i", 0.4534, 0.3963, 0.1318], ["U", "1a", 0, 0, 0], ["C", "2i", 0.1789, 0.4415, 0.1125], ["C", "2i", 0.268, 0.3679, 0.3636], ["C", "2i", 0.3142, 0.3992, 0.2033], ["C", "2i", 0.3168, 0.8004, 0.4879], ["C", "2i", 0.3346, 0.3333, 0.6165], ["C", "2i", 0.3947, 0.3186, 0.4616], ["C", "2i", 0.4265, 0.7497, 0.5901], ["C", "2i", 0.4492, 0.28, 0.7147], ["O", "2i", 0.0129, 0.4175, 0.2016], ["O", "2i", 0.0607, 0.2118, 0.9516], ["O", "2i", 0.224, 0.4936, 0.9626], ["Cl", "2i", 0.0226, 0.0651, 0.6883], ["Cl", "2i", 0.3463, 0.8727, 0.9688]], "relaxed_in": "r²SCAN+rVV10", "starting_structure": "a measured one from the Crystallography Open Database"}, "values": {"filled_shells": {"N 2p": {"electrons_per_atom": 3.4, "centre_eV": -6.64, "lower_mark_eV": -10.8, "upper_mark_eV": -2.4}, "H 1s": {"electrons_per_atom": 0.6, "centre_eV": -5.93, "lower_mark_eV": -9.7, "upper_mark_eV": -3.2}, "U 6d": {"electrons_per_atom": 1.8, "centre_eV": -2.56, "lower_mark_eV": -3.2, "upper_mark_eV": -1.6}, "U 5f": {"electrons_per_atom": 2.7, "centre_eV": -1.51, "lower_mark_eV": -2.4, "upper_mark_eV": -0.2}, "C 2p": {"electrons_per_atom": 2.7, "centre_eV": -4.79, "lower_mark_eV": -9.3, "upper_mark_eV": -1.0}, "O 2p": {"electrons_per_atom": 4.5, "centre_eV": -3.08, "lower_mark_eV": -7.5, "upper_mark_eV": -0.7}, "Cl 3p": {"electrons_per_atom": 5.5, "centre_eV": -0.95, "lower_mark_eV": -2.0, "upper_mark_eV": -0.3}}, "shares_within_0.3_eV_of_the_valence_band_top_percent": {"Cl 3p": 63, "O 2p": 15, "U 5f": 11, "C 2p": 6, "the rest": 4}, "shares_within_0.3_eV_of_the_conduction_band_bottom_percent": {"U 5f": 70, "C 2p": 19, "Cl 3p": 4, "N 2p": 3, "O 2p": 2, "the rest": 1}, "shares_of_the_highest_filled_state_percent": {"Cl 3p": 59, "O 2p": 17, "U 5f": 17, "C 2p": 2, "the rest": 5}, "shares_of_the_lowest_empty_state_percent": {"U 5f": 66, "C 2p": 25, "N 2p": 4, "O 2p": 3, "the rest": 1}}, "ground_state": {"method": "r²SCAN+rVV10", "program": "our DFT code", "energy_above_hull_meV_per_atom": 194, "magnetic_order": "none"}, "notes_on_the_results": {"notes": ["What a shell has below the lowest energy that is counted, as in the 2s bands of N, O and F, is left out, so its count can be short. That limit may run through a band here, so the marks and centres of N 2p may depend on it.", "The remaining notes are on the crystal's structure and ground state.", "Its volume ends 7% smaller than in the measured structure from which it began. The calculation leaves out thermal and zero-point expansion."]}, "run_times": {"this_property": ["Our DFT code, r²SCAN+rVV10 single point with density of states (45 atoms, 48 k-points, 448-point k-mesh for the density of states): 6.2 min on 16 vCPUs (Intel Xeon)."]}}